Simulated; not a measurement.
{"formula": "CaAu3Bi", "space_group": "Cmcm", "property": "Mössbauer parameters", "of": {"nucleus": "197Au"}, "method": {"name": "r²SCAN", "program": "dft", "known_error": "Those of linear gold(I) were 11 to 38% too small, and those of square-planar gold(III) up to 1.9 mm/s off, most of all where the measured one is near zero."}, "notes": ["Spin–orbit coupling is left out, which can move the gradients at and beside Au and Bi. In our tests it moved some heavy elements' by next to nothing, and Bi's in Bi₂Se₃ by over half.", "The line was fitted to shifts from −1.47 to +2.45 mm/s, so one outside that range may be further off."], "structure": {"cell": {"a": 3.706, "b": 28.177, "c": 4.489}, "sites": [["Ca", "4c", 0, 0.0741, 0.25], ["Au", "4c", 0, 0.3787, 0.25], ["Au", "4c", 0, 0.4735, 0.25], ["Au", "4c", 0, 0.6818, 0.25], ["Bi", "4c", 0, 0.7925, 0.25]], "relaxed_in": "r²SCAN", "starting_structure": "a calculated one from the Alexandria database"}, "values": {"sites": {"Au1": {"isomer_shift_mm_per_s": null, "quadrupole_splitting_mm_per_s": 2.74, "Vzz_1e21_V_per_m2": 24.8, "asymmetry": 0.5, "Vzz_axis": "along a"}, "Au2": {"isomer_shift_mm_per_s": null, "quadrupole_splitting_mm_per_s": 3.94, "Vzz_1e21_V_per_m2": 35.2, "asymmetry": 0.59, "Vzz_axis": "along a"}, "Au3": {"isomer_shift_mm_per_s": null, "quadrupole_splitting_mm_per_s": 1.61, "Vzz_1e21_V_per_m2": 14.8, "asymmetry": 0.4, "Vzz_axis": "along a"}}}, "ground_state": {"method": "r²SCAN", "program": "dft", "energy_above_hull_meV_per_atom": 81, "magnetic_order": "none"}, "notes_on_the_results": {"notes": ["The parameters are for atoms at rest. Velocities are for the γ ray of 77.3 keV. The splitting has the sign of eQVzz, for the ground level's tabulated quadrupole moment Q of +547 mb (Stone, IAEA, INDC(NDS)-0833, 2021). A site's number counts its element's sites in the structure's order.", "At Au1 the isomer shift comes out as +4.12 mm/s.", "At Au2 the isomer shift comes out as +4.12 mm/s.", "At Au3 the isomer shift comes out as +2.69 mm/s.", "By Löwdin's projections in the DFT code, Au1's d orbitals hold 9.72 electrons, and dxy + dx²−y² − (dxz + dyz)/2 − dz² is −0.02, with z along the axis of Vzz; Au2's d orbitals hold 9.74 electrons, and dxy + dx²−y² − (dxz + dyz)/2 − dz² is −0.04, with z along the axis of Vzz; Au3's d orbitals hold 9.70 electrons, and dxy + dx²−y² − (dxz + dyz)/2 − dz² is −0.01, with z along the axis of Vzz. These counts move charge from anions to cations, so they compare only between sites with like neighbours, and to about 0.03 electron. A positive imbalance makes Vzz more positive, but uneven p orbitals, which aren't counted, often outweigh it.", "The isomer shift is against a source in Pt, from the density at the nucleus by a straight line that is fitted to the measured shifts of 12 sites. It misses those by nearly a fifth of their range, so the shift isn't given as a value."]}, "run_times": {"this_property": ["r²SCAN single point with electric field gradients (10 atoms, 2,250 k-points): 42 s on 16 vCPUs (Intel Xeon).", "r²SCAN single point with electric field gradients on a coarser k-mesh as a check (10 atoms, 960 k-points): 61 s on 4 vCPUs (Intel Xeon).", "r²SCAN single point (10 atoms, 495 k-points): 23 s on 16 vCPUs (Intel Xeon).", "Together these used 21 vCPU-minutes."]}}